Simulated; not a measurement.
{"formula": "Rb2InBr5", "space_group": "I4mm", "property": "relaxed structure and formation energy", "method": {"name": "r²SCAN+rVV10", "program": "dft"}, "notes": ["A learned potential took the relaxation's first steps, and DFT finished it. No distortion of lower symmetry was looked for, except any that an order of spins or orbitals brings, so the crystal may be unstable against one.", "The hull is built from a list of measured and predicted phases of these elements, in the same method. Most of those were relaxed by a learned potential and then loosely by DFT, which in a few left the potential's cell as it was.", "A label such as Br1 counts that element's sites, in the structure's order.", "The formation energy is relative to bcc Rb, fcc In and solid Br₂.", "Our list of phases has no other structure of this formula, so none was compared.", "The gap of a halide in r²SCAN+rVV10 is typically 25 to 35% too narrow, by our tests."], "structure": {"cell": {"a": 7.907, "c": 9.653}, "sites": [["Rb", "4b", 0, 0.5, 0], ["In", "2a", 0, 0, 0.2066], ["Br", "2a", 0, 0, 0.9462], ["Br", "8c", 0.2313, 0.2313, 0.2581]], "relaxed_in": "r²SCAN+rVV10", "before_relaxation": {"source": "a calculated one from the Alexandria database", "space_group": "I4mm", "cell": {"a": 8.199, "c": 9.797}, "sites": [["Rb", "4b", 0, 0.5, 0], ["In", "2a", 0, 0, 0.2079], ["Br", "2a", 0, 0, 0.9468], ["Br", "8c", 0.2257, 0.2257, 0.2626]]}}, "values": {"formation_energy_eV_per_atom": -1.496, "energy_above_hull_meV_per_atom": 49, "cohesive_energy_eV_per_atom": 2.96, "band_gap_eV": 2.85, "gap_is_direct": false, "least_direct_gap_eV": 2.95, "density_g_per_cm3": 3.77, "volume_Å3_per_atom": 37.72, "magnetic_order": "none", "dimensions_of_bonding": 3, "is_polar": true, "nearest_neighbours_Å": {"In–Br": 2.51, "Rb–Br": 3.65}, "neighbours": {"Rb": "10 Br (4 at 3.65, 4 at 3.75 and 2 at 3.99 Å)", "In": "5 Br (1 at 2.51 and 4 at 2.63 Å) [InBr₅ square pyramid]", "Br1": "1 In at 2.51 Å and 4 Rb at 3.99 Å", "Br2": "1 In at 2.63 Å and 4 Rb (2 at 3.65 and 2 at 3.75 Å)"}, "lowest_mixture_of_other_formulas": [{"formula": "Rb3In2Br9", "space_group": "P6_3/mmc", "share_of_atoms": 0.583, "formation_energy_eV_per_atom": -1.471, "structure_is_from": "Alexandria"}, {"formula": "Rb3InBr6", "space_group": "Pnma", "share_of_atoms": 0.417, "formation_energy_eV_per_atom": -1.648, "structure_is_by_analogy": true}], "energy_above_that_mixture_meV_per_atom": 49}, "notes_on_the_results": {"notes": ["The relaxed crystal is itself among the listed phases, one from Alexandria.", "No moments survive from a start with parallel spins.", "The band gap is indirect, from a point near k = (0.31, 0, 0) to Γ. At their nearest, the two edges' k-points lie 0.25 Å⁻¹ apart. The least direct gap lies at Γ. Here k is in the reciprocal axes of the conventional cell."], "on_the_method": {"known_error": "On compounds with a large volume per atom in our tests, it missed measured formation enthalpies by 0.06 eV per atom and volumes by 1.7% on average. Its competing phases and elements may have used any of our builds. Put on one zero, their energies agreed within 0.13 meV per atom in nine of ten, but about one magnetic run in fifty ended in another state."}}, "run_times": {"relaxation_and_ground_state": ["The learned potential PET-MAD, first guess at the structure, which DFT may not use (8 atoms): 9 s on 4 vCPUs (Intel Xeon).", "r²SCAN+rVV10 single point (8 atoms, 3×3×3 k-mesh, spin-polarised): 11 s on 4 vCPUs (Intel Xeon 6975P-C).", "r²SCAN+rVV10 relaxation, 2 runs (8 atoms): 15 s (5×5×5 k-mesh, 2 steps) and 26 s (3×3×3 k-mesh, 7 steps) on 4 vCPUs (Intel Xeon).", "r²SCAN+rVV10 single point with band energies, 2 runs (8 atoms, 3×3×3 k-mesh): 7 s (bands at 10 k-points) and 13 s (bands at 38 k-points) on 4 vCPUs (Intel Xeon 6975P-C).", "Together these used 5.4 vCPU-minutes."]}}